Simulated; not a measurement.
{"formula": "LaYH2I4", "space_group": "P-6m2", "property": "relaxed structure and formation energy", "method": {"name": "r²SCAN+rVV10", "program": "our DFT code", "known_error": "On layered crystals in our tests, it missed measured formation enthalpies by 0.08 eV per atom and volumes by 1.9% on average. Its competing phases and elements may have used any of our builds. Put on one zero, their energies agreed within 0.13 meV per atom in nine of ten, but about one magnetic run in fifty ended in another state."}, "notes": ["A learned potential took the relaxation's first steps, and DFT finished it. No distortion of lower symmetry was looked for, except any that an order of spins or orbitals brings, so the crystal may be unstable against one.", "The values with spin–orbit coupling rest on a further run, with no atom moved. All the others leave it out. In our tests on six compounds, our DFT code and VASP differed by 0.01 eV per atom on average in the coupling's effect on the formation energy.", "The hull is built from a list of measured and predicted phases of these elements, in the same method. Most of those were relaxed by a learned potential and then loosely by DFT, which in a few left the potential's cell as it was.", "In our tests the cohesive energies of 22 transition metals missed by 0.4 eV per atom on average, and a compound carries its elements' errors in proportion.", "The formation energy leaves out zero-point energy, which matters with so much hydrogen.", "A label such as H1 counts that element's sites, in the structure's order.", "Our list of phases has no other structure of this formula, so none was compared.", "The gap of a halide in r²SCAN+rVV10 is typically 25 to 35% too narrow, by our tests."], "structure": {"cell": {"a": 4.101, "c": 15.509}, "sites": [["La", "1a", 0, 0, 0], ["Y", "1b", 0, 0, 0.5], ["H", "1c", "1/3", "2/3", 0], ["H", "1f", "2/3", "1/3", 0.5], ["I", "2h", "1/3", "2/3", 0.3662], ["I", "2i", "2/3", "1/3", 0.1435]], "relaxed_in": "r²SCAN+rVV10", "before_relaxation": {"source": "a calculated one from the Open Quantum Materials Database", "space_group": "P-6m2", "cell": {"a": 4.118, "c": 16.663}, "sites": [["La", "1a", 0, 0, 0], ["Y", "1b", 0, 0, 0.5], ["H", "1c", "1/3", "2/3", 0], ["H", "1f", "2/3", "1/3", 0.5], ["I", "2h", "1/3", "2/3", 0.3753], ["I", "2i", "2/3", "1/3", 0.1335]]}}, "values": {"formation_energy_eV_per_atom": -1.442, "energy_above_hull_meV_per_atom": 13, "cohesive_energy_eV_per_atom": 3.82, "band_gap_eV": 2.96, "gap_is_direct": false, "least_direct_gap_eV": 2.98, "density_g_per_cm3": 5.42, "volume_Å3_per_atom": 28.24, "magnetic_order": "none", "formation_energy_with_spin_orbit_eV_per_atom": -1.43, "band_gap_with_spin_orbit_eV": 2.86, "least_direct_gap_with_spin_orbit_eV": 2.87, "dimensions_of_bonding": 2, "is_polar": false, "nearest_neighbours_Å": {"La–H": 2.37, "Y–H": 2.37, "Y–I": 3.15, "La–I": 3.25}, "neighbours": {"La": "3 H at 2.37 Å and 6 I at 3.25 Å [LaH₃I₆ tricapped trigonal prism]", "Y": "3 H at 2.37 Å and 6 I at 3.15 Å", "H1": "3 La at 2.37 Å", "H2": "3 Y at 2.37 Å", "I1": "3 Y at 3.15 Å", "I2": "3 La at 3.25 Å"}, "lowest_mixture_of_other_formulas": [{"formula": "LaHI2", "space_group": "P6_3/mmc", "share_of_atoms": 0.5, "formation_energy_eV_per_atom": -1.515, "structure_is_by_analogy": true}, {"formula": "YHI2", "space_group": "P6_3/mmc", "share_of_atoms": 0.5, "formation_energy_eV_per_atom": -1.394, "structure_is_from": "OQMD"}], "energy_above_that_mixture_meV_per_atom": 13}, "notes_on_the_results": {"notes": ["Through its 3 H and 6 I, La shares faces with 6 La. Through its 3 H and 6 I, Y shares faces with 6 Y.", "The strongest bonds, judged by their lengths, form layers, and the shortest contact between those is I–I at 4.19 Å.", "The formation energy is relative to double hcp La, hcp Y (ferromagnetic in r²SCAN+rVV10, unlike the real metal; the moments lower that metal by about 40 meV per Y atom), H₂ molecules and solid I₂.", "No moments survive from a start with parallel spins.", "The band gap is indirect, from a point near k = (0.08, 0, 0.48) to Γ. At their nearest, the two edges' k-points lie 0.24 Å⁻¹ apart. The least direct gap lies at Γ. Here k is in the reciprocal axes of the conventional cell."]}, "run_times": {"relaxation_and_ground_state": ["The learned potential PET-MAD, first guess at the structure, which DFT may not use (8 atoms): 12 s on 4 vCPUs (AMD EPYC).", "Our DFT code, r²SCAN+rVV10 single point, 2 runs (8 atoms): 10 s (50 k-points) and 16 s (72 k-points, spin-polarised) on 4 vCPUs (Intel Xeon).", "Our DFT code, r²SCAN+rVV10 relaxation (8 atoms, 72 k-points, 6 steps): 29 s on 4 vCPUs (Intel Xeon).", "Our DFT code, r²SCAN+rVV10 relaxation (8 atoms, 243 k-points, 4 steps): 11 s on 16 vCPUs (Intel Xeon).", "Our DFT code, r²SCAN+rVV10 single point with band energies, 3 runs (8 atoms, 72 k-points): from 13 s (bands at 15 k-points) to 23 s (bands at 46 k-points) on 4 vCPUs (Intel Xeon), summing to 52 s.", "Our DFT code, r²SCAN+rVV10+SOC single point with band energies (8 atoms, 50 k-points, bands at 9 k-points): 13 s on 16 vCPUs (Intel Xeon).", "Together these used 14 vCPU-minutes."]}}